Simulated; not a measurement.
{"formula": "Al2SeSCl2", "space_group": "Cm", "property": "spin–orbit splittings at the band edges", "method": {"name": "r²SCAN with spin–orbit coupling", "program": "dft", "known_error": "In our tests on 11 semiconductors with no atom heavier than tellurium, r²SCAN's split-off energies were typically 5% under the measured ones (in Carrier and Wei, arXiv:cond-mat/0403409), while its gaps are usually too narrow, and its spin splittings have had only one test against measurement (Sakano et al., arXiv:1205.3005)."}, "notes": ["The bands, and so the gap, were made self-consistent with spin–orbit coupling, with no atom moved.", "Coordinates of k are in the reciprocal axes of the conventional cell.", "The remaining notes are on the crystal's structure and ground state.", "The gap in r²SCAN+rVV10 is typically 20 to 30% too narrow, by our tests."], "values": {"r²SCAN_gap_without_the_coupling_eV": 4.04, "r²SCAN_gap_with_the_coupling_eV": 4.01, "valence_top_at": "near k = (0.01, 0.11, 0)", "conduction_bottom_at": "near k = (0.98, 0, 0)", "valence_spin_splitting_meV": 51, "conduction_spin_splitting_meV": 0, "conduction_spin_splitting_coefficient_α_eV_Å": "under 0.05"}, "structure": {"cell": {"a": 13.915, "b": 3.715, "c": 6.551, "beta": 118.12}, "sites": [["Al", "2a", 0, 0, 0], ["Al", "2a", 0.3496, 0, 0.0971], ["Se", "2a", 0.5479, 0, 0.2621], ["S", "2a", 0.8125, 0, 0.8636], ["Cl", "2a", 0.0544, 0, 0.7504], ["Cl", "2a", 0.2914, 0, 0.3402]], "relaxed_in": "r²SCAN+rVV10", "starting_structure": "a calculated one from the Open Quantum Materials Database"}, "ground_state": {"method": "r²SCAN+rVV10", "program": "dft", "energy_above_hull_meV_per_atom": 18, "magnetic_order": "none"}, "notes_on_the_results": {"notes": ["Without the coupling, neither edge is a threefold level that lies clear of the other bands, so no split-off energy is given.", "Spins at the valence edge: the band's two branches lie 51 meV apart. The edge lies 0.194 Å⁻¹ from Γ, where time reversal makes them meet, and 51 meV higher than the band there. The mean of the two branches is higher at the edge too, and without the coupling the edge already lies 0.22 Å⁻¹ from Γ. So it has been moved by something besides the splitting, and no linear coefficient describes it. Close to Γ the band's branches part by 2αk, with α of 0.42 eV Å along [0 1 0], 0.07 along [3 0 1], and next to nothing at right angles to both, which doesn't count as the edge's.", "Spins at the conduction edge: the band's two branches lie within 1 meV of each other. Near the zone-boundary point k = (1, 0, 0) they have no splitting that is linear in k, or one with a coefficient under 0.05 eV Å. The fit gives about 0.039, which is too small to be resolved here."]}, "run_times": {"this_property": ["r²SCAN single point, 2 runs (6 atoms): 9 s (60 k-points) and 15 s (240 k-points) on 4 vCPUs (Intel Xeon).", "r²SCAN single point with band energies, 3 runs (6 atoms, 60 k-points): from 12 s (bands at 11 k-points) to 17 s (bands at 31 k-points) on 4 vCPUs (Intel Xeon), summing to 45 s.", "r²SCAN+SOC single point with band energies (6 atoms, 60 k-points, with a search for the band edges over many further k-points): 26 s on 16 vCPUs (Intel Xeon).", "Together these used 12 vCPU-minutes."]}}